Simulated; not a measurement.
{"formula": "Na2CaZrSi2O7F2", "space_group": "P2_1/c", "property": "point defect", "of": {"defect": "Li on Ca's site"}, "method": {"name": "HSE06 supercell at one k-point, with the atoms held where r²SCAN left them after a search in PBEsol, and corrected for its size", "program": "VASP 6.6.1, with our DFT code for the band gap and the permittivities, and pydefect 0.10.1 for the correction", "known_error": "Only two deep acceptors' levels were checked, which were 0.06 and 0.13 eV deeper than measured; it binds localised holes less deeply than our study in r²SCAN, by up to 2 eV in the widest gaps."}, "notes": ["Charges from +1 to −1 were calculated, in a supercell of 120 atoms whose images lie 12.4 Å apart. There, at one mean-value k-point, away from Γ, VASP relaxed nine defect structures with PBEsol, and then, with r²SCAN, the best at each charge that the defect held. A relaxation stops, often at its first step in the second functional, once it is predicted to gain under 4 meV more in the first or 8 meV in the second, and that gain is counted. One that runs out of steps may have up to 50 meV left. The size correction (after Kumagai and Oba) uses a static permittivity of 7.4 to 13.1 by axis.", "Only the nearest neighbours are listed, so longer bonds may be left out.", "The remaining notes are on the crystal's structure and ground state.", "The gap in r²SCAN is typically 20 to 30% too narrow, by our tests."], "caution": "Some of these results are doubtful; see the notes after them.", "values": {"host_band_gap_eV": 6.73, "stable_charges": [0, -1], "further_charges_may_be_stable": true, "transition_levels": [{"charges": "0/-1", "above_valence_band_eV": 1.09, "below_conduction_band_eV": 5.64}]}, "structure": {"cell": {"a": 7.276, "b": 10.495, "c": 10.018, "beta": 89.93}, "sites": [["Na", "4e", 0.1139, 0.0743, 0.1182], ["Na", "4e", 0.3721, 0.5648, 0.3781], ["Ca", "4e", 0.1278, 0.7017, 0.1076], ["Zr", "4e", 0.3735, 0.197, 0.3892], ["Si", "4e", 0.097, 0.1193, 0.6697], ["Si", "4e", 0.3457, 0.6203, 0.8345], ["O", "4e", 0.1253, 0.6507, 0.8382], ["O", "4e", 0.1343, 0.5194, 0.226], ["O", "4e", 0.1625, 0.143, 0.5156], ["O", "4e", 0.1666, 0.2363, 0.7648], ["O", "4e", 0.381, 0.0245, 0.2861], ["O", "4e", 0.4126, 0.6464, 0.9859], ["O", "4e", 0.4221, 0.7285, 0.7333], ["F", "4e", 0.1331, 0.611, 0.5168], ["F", "4e", 0.3742, 0.1267, 0.9879]], "relaxed_in": "r²SCAN", "starting_structure": "a measured one from the Crystallography Open Database"}, "ground_state": {"method": "r²SCAN", "program": "our DFT code", "energy_above_hull_meV_per_atom": 0, "magnetic_order": "none"}, "notes_on_the_results": {"notes": ["VASP then ran HSE06 on two of the defect's structures and on the perfect cell, with the atoms held. Those are the states that were stable in r²SCAN or might become so, and the hybrid hasn't tested any other charge. The valence-band top is the perfect cell's highest level, moved by r²SCAN's step from its k-point to the true top, and the gap of 6.7 eV is HSE06's by our DFT code.", "As the Fermi level rises through the gap, the defect's charge goes from 0 to −1. (0/−1) lies 1.09 eV above the valence-band top and 5.64 eV below the conduction-band bottom. No positive state was found to be stable in the gap (but no starting structure put a second hole into the first one's distortion).", "Counting from the valence-band top, the study from r²SCAN's energies, in the same gap, has (0/−1) at 2.08 eV. That study's energy at a charge of 0 isn't plain r²SCAN's, whose self-interaction tends to spread a carrier. The trapped hole's energy is taken from its orbital, as calculated in the same structure without that carrier.", "At a charge of −1, it has 1 F at 1.93 Å and 3 O at 2.04 to 2.45 Å, where Ca had 1 F at 2.17 Å and 5 O at 2.25 to 2.59 Å (of which 2 O are now 3.07 Å away), and lies 0.3 Å off the site. At a charge of 0, with one unpaired electron and 83% of the atoms' spin on one O, it has 1 F at 1.80 Å and 3 O at 2.06 to 2.45 Å, where Ca had 1 F at 2.17 Å and 5 O at 2.25 to 2.59 Å (of which 2 O are now 3.26 to 3.36 Å away), and lies 0.7 Å off the site.", "With self-interaction taken out, the study in r²SCAN traps a hole 2.08 eV from the valence-band top, at a charge of 0. Methods can differ by half an eV or more on such a carrier, even on one structure.", "HSE06 often makes so wide a gap too narrow, by a few tenths of an eV or, in the widest, by over 2 eV, so levels may lie further from one edge or both than is given, and one just inside the true gap may be missed."]}, "run_times": {"this_property": ["Our DFT code, r²SCAN single point (60 atoms, 16 k-points): 8 s on 16 vCPUs (AMD EPYC).", "Our DFT code, HSE06 single point with band energies (60 atoms, 12 k-points, bands at 3 k-points): 5.2 min on 32 vCPUs (Intel Xeon).", "Our DFT code, r²SCAN single point with band energies (60 atoms, 36 k-points, bands at 4 k-points): 39 s on 16 vCPUs (Intel Xeon).", "Our DFT code, r²SCAN DFPT Γ-point phonons, permittivity and Born charges with their ground state (60 atoms, 16 k-points, further k-points of its own for the field's response): 7.2 min on 16 vCPUs (Intel Xeon).", "pydefect, finite-size charge corrections, 21 runs: 2 to 4 s each on 4 vCPUs, summing to 52 s.", "Its runs, timed or not, include those on the perfect crystal, and the semilocal search for the defect's structures."]}}